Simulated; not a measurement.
{"formula": "Rb2CeBiSe4", "space_group": "P2/m", "property": "electric field gradients and quadrupole couplings", "method": {"name": "r²SCAN+rVV10", "program": "dft", "known_error": "In our tests on 74 crystals, none a known magnet or with a U, 83 quadrupole couplings lay typically 10% from the measured ones, but small ones can be far off, and in four salts with nearly degenerate d orbitals Fe's Mössbauer splittings were mostly 1.6 to 3 times too large."}, "notes": ["The gradients are for atoms at rest. Vzz is the tensor's principal value of largest size. A coupling is the size of eQVzz/h, for the isotope's tabulated quadrupole moment Q (Stone, IAEA, INDC(NDS)-0833, 2021, and for Bi arXiv:2503.19488). A site's number counts its element's sites in the structure's order. The gradients are calculated with harder PAW data than usual, which can change the gradients at elements other than Bi by about a tenth.", "Spin–orbit coupling is left out, which can move the gradients at and beside Ce and Bi. In our tests it moved some heavy elements' by next to nothing, and Bi's in Bi₂Se₃ by over half.", "The gradients are those of the magnetic state, whose order, uneven filling of the orbitals or slight distortion can give a site a gradient or an asymmetry that the structure's symmetry forbids. Where it makes a site's atoms differ, the largest is given. An NQR line leaves out the hyperfine field of that order, which would split it.", "The remaining notes are on the crystal's structure and ground state.", "r²SCAN leaves the 4f electron of trivalent Ce at the Fermi level, which can make an insulator a metal. A partly filled 4f shell has several states in r²SCAN, and a calculation can end in one that is up to 0.1 eV per atom above the lowest.", "The ground state leaves out spin–orbit coupling, which may narrow or close its gap.", "Beside the open 4f shell of trivalent Ce, Eu or Yb, the gap in r²SCAN+rVV10 usually opens at the 4f levels, and was 4 to 8 times too narrow in our tests on five oxides.", "r²SCAN+rVV10 can choose the wrong magnetic order, or give one to a crystal that really has none."], "caution": "Some of these results are doubtful; see the notes after them.", "structure": {"cell": {"a": 7.522, "b": 4.344, "c": 8.287, "beta": 107.57}, "sites": [["Rb", "1a", 0, 0, 0], ["Rb", "1e", 0.5, 0.5, 0], ["Ce", "1f", 0, 0.5, 0.5], ["Bi", "1g", 0.5, 0, 0.5], ["Se", "2m", 0.2365, 0, 0.7041], ["Se", "2n", 0.267, 0.5, 0.2956]], "relaxed_in": "r²SCAN+rVV10", "starting_structure": "a calculated one from the Alexandria database"}, "values": {"sites": {"Rb1": {"Vzz_1e21_V_per_m2": -3.97, "asymmetry": 0.05, "isotope": "87Rb", "quadrupole_coupling_size_MHz": 12.8, "highest_NQR_line_MHz": 6.4}, "Rb2": {"Vzz_1e21_V_per_m2": -4.71, "asymmetry": 0.05, "isotope": "87Rb", "quadrupole_coupling_size_MHz": 15.2, "highest_NQR_line_MHz": 7.61}, "Ce": {"Vzz_1e21_V_per_m2": null}, "Bi": {"Vzz_1e21_V_per_m2": 4.69, "asymmetry": 0.81, "Vzz_axis": "at 37° to its shortest bond (to Se)", "isotope": "209Bi", "quadrupole_coupling_size_MHz": 47.8, "highest_NQR_line_MHz": 7.53}, "Se1": {"Vzz_1e21_V_per_m2": 14.7, "asymmetry": 0.05}, "Se2": {"Vzz_1e21_V_per_m2": -15.3, "asymmetry": 0.27}}}, "ground_state": {"method": "r²SCAN+rVV10", "program": "dft", "energy_above_hull_meV_per_atom": 0, "magnetic_order": "antiferromagnetic", "kind_of_order_is_decided_in_this_method": false}, "notes_on_the_results": {"notes": ["In 10²¹ V/m², Vzz comes out as +3.85 (asymmetry 0.08) at Ce. That isn't given as a value, since the f shell may be partly filled, and this calculation can't be relied on for which of its orbitals are filled.", "By Löwdin's projections, Bi's p orbital along the axis of Vzz holds 0.72 electrons, and the two across it 0.75 each on average. These counts move charge from anions to cations, so they compare only between sites with like neighbours, and to about 0.03 electron. In our tests an imbalance of under 0.2 electron followed the gradient poorly.", "Where the asymmetry is near 1, Vzz's sign and axis say little.", "The remaining notes are on the crystal's structure and ground state.", "The magnetic order is undecided, since the states that were compared may fill their orbitals differently."]}, "run_times": {"this_property": ["r²SCAN+rVV10 single point with electric field gradients (16 atoms, 80 k-points, spin-polarised, 800 eV cutoff): 78 s on 16 vCPUs (AMD EPYC).", "r²SCAN+rVV10 single point (16 atoms, 80 k-points, spin-polarised): 3.0 min on 16 vCPUs (Intel Xeon).", "Together these used 68 vCPU-minutes."]}}